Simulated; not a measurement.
{"formula": "Cr4MnGa", "space_group": "C2/m", "property": "plasma frequency and Fermi velocity", "method": {"name": "r²SCAN", "program": "The DFT code and BoltzTraP2 26.3.1", "known_error": "In our tests on 28 metals, its plasma frequencies missed the measured ones by 13% in the median and were mostly too high, most of all in the magnets Fe and FeSn, at 1.7 and 2.6 times the measured."}, "notes": ["BoltzTraP2 interpolated the bands from 912 irreducible k-points. The sums over the Fermi surface are at 300 K, without spin–orbit coupling. The plasma frequency is Drude's, unscreened. All electrons are taken to have one mean free path λ, which isn't calculated. Correlations that make electrons heavier are left out.", "These are the figures of the magnetic order that is given, and can change much with that order.", "The remaining notes are on the crystal's structure and ground state.", "r²SCAN puts the magnetic metals Cr, Fe and Co too low in energy beside many of their compounds, so one that has been made can seem unstable, most of all where that element is among its competing phases.", "r²SCAN can give a metal moments that are too large, or that the real one lacks, and can choose the wrong order.", "r²SCAN's large moments on Cr made several metals' volumes over 5% too large in our tests."], "structure": {"cell": {"a": 8.983, "b": 4.233, "c": 5.192, "beta": 124.51}, "sites": [["Cr", "4i", 0.3274, 0, 0.1545], ["Cr", "4i", 0.3391, 0, 0.6643], ["Mn", "2a", 0, 0, 0], ["Ga", "2c", 0, 0, 0.5]], "relaxed_in": "r²SCAN", "starting_structure": "a calculated one from the Alexandria database"}, "values": {"plasma_frequency_eV": 2.49, "rms_fermi_velocity_1e5_m_per_s": 2.01, "resistivity_times_mean_free_path_1e-16_ohm_m2": 17.7, "lowest_plasma_frequency_eV": 2.09, "highest_plasma_frequency_eV": 3.07, "resistivity_times_mean_free_path_along_best_axis_1e-16_ohm_m2": 13.3, "resistivity_times_mean_free_path_along_worst_axis_1e-16_ohm_m2": 21.6}, "ground_state": {"method": "r²SCAN", "program": "dft", "energy_above_hull_meV_per_atom": 51, "magnetic_order": "antiferromagnetic"}, "notes_on_the_results": {"notes": ["The plasma frequency is 3.07 eV at 10° from the normal to the ab plane, 2.20 at 10° from a and 2.09 along b, with a root mean square of 2.49. On their own k-mesh, these sums have 0.80 states per eV and atom at the Fermi level.", "The resistivity times λ is 13.3 × 10⁻¹⁶ Ω m² at 7° from the normal to the ab plane, 21.0 at 7° from a and 21.6 along b, with a harmonic mean of 17.7."]}, "run_times": {"this_property": ["r²SCAN single point with band energies, 6 runs (12 atoms, 540 k-points, spin-polarised): from 25 s (bands at 140 k-points) to 2.1 min (bands at 320 k-points) on 16 vCPUs, summing to 5.2 min.", "BoltzTraP2, band interpolation and Boltzmann transport, 3 runs (12 atoms): from 3 s (8 bands, 140 irreducible k-points) to 6 s (10 bands, 912 irreducible k-points) on 4 vCPUs (AMD EPYC), summing to 13 s.", "Together these used 84 vCPU-minutes."]}}